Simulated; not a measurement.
{"formula": "MgNiSi2O6", "space_group": "C2/c", "property": "band gap", "method": {"name": "HSE06, without phonons or spin–orbit coupling", "program": "dft", "known_error": "In our tests on 44 magnetic insulators of 3d metals, HSE06 missed the measured gap, mostly an edge of absorption, by 0.7 eV on average, and was usually too wide."}, "notes": ["Whether the gap is direct is judged in the zone of the magnetic cell, which is twice as large as the crystal's primitive cell and folds its bands.", "Excitations within a partly filled d shell can absorb light far below this gap.", "The remaining notes are on the crystal's structure and ground state.", "r²SCAN+U can choose the wrong magnetic order, or give one to a crystal that really has none."], "caution": "The crystal's structure or ground state is in some doubt; see the notes after the results.", "structure": {"cell": {"a": 9.393, "b": 8.787, "c": 4.976, "beta": 102.12}, "sites": [["Mg", "4e", 0, 0.2687, 0.25], ["Ni", "4e", 0, 0.9057, 0.25], ["Si", "8f", 0.2007, 0.4097, 0.7891], ["O", "8f", 0.1227, 0.0919, 0.1412], ["O", "8f", 0.121, 0.2656, 0.6328], ["O", "8f", 0.1463, 0.4408, 1.0835]], "relaxed_in": "r²SCAN+U (U = 2.4 eV on Ni)", "starting_structure": "a calculated one from the Materials Project"}, "values": {"band_gap_eV": 5.9, "gap_type": "indirect", "least_direct_gap_eV": 5.95, "sizes_of_the_largest_moments_within_atomic_spheres_μB": {"Ni": 1.73}}, "ground_state": {"method": "r²SCAN+U", "program": "dft", "energy_above_hull_meV_per_atom": 14, "band_gap_eV": 4.62, "magnetic_order": "antiferromagnetic"}, "notes_on_the_results": {"notes": ["The remaining notes are on the crystal's structure and ground state.", "The crystal's relaxation moved far from the starting structure."]}, "run_times": {"this_property": ["HSE06 single point with band energies (40 atoms, 16 k-points, bands at 5 k-points, spin-polarised): 85 s on 16 vCPUs (AMD EPYC)."]}}